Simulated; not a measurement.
{"series": "Core levels after adsorption of TiCl4 on amorphous HfO₂", "what_changes": "how the surface is ended", "about": "These values are gathered from the members' own records, and the series may have further members that aren't given here. A pair of members is compared in the methods that have both. The methods disagree on it if two put it in opposite orders, each by more than any stated margin, and it's otherwise too close to tell if one is within that margin. Signs are counted likewise. A percentage is null where the mean size is within the margin. Agreement between methods doesn't show that they're right.", "quantities": [{"quantity": "Ti 2p3/2 binding energy from the clean face's vacuum level, in eV", "methods_and_checks": ["Plane-wave PAW DFT in VASP 6.6.1, as the difference of total energies with and without a core hole, corrected on a surface for the hole's periodic images. Each functional takes the same structure, which r²SCAN+rVV10 in our DFT code relaxed, mostly from a learned potential's proposal. Each element's binding energies are tied to one measured line, so the functionals' agreement on their size shows little, and it's their changes between members that test them. The runs have a frozen core, and on our test molecules r²SCAN's 2p shifts of Al, Si, P and S were on average 6 to 7% larger than all-electron PySCF's, by up to 0.6 eV, and some metals' were off by as large a share or more. A small shift whose initial- and final-state parts nearly cancel can be off by a larger one. A member with unlike atoms of an element gives the sort that its note names. Unless the quantity names an element, that atom can be of another element from one member to the next, as the one that binds comes first. Outside metals each face has its own zero, its vacuum level, so a change of binding energy between faces includes that of their potentials, and spectra wouldn't show it as it stands. Members can differ in their site and coverage, and their own records have the known errors."], "members": [{"member": "amorphous HfO₂ with 6.7 F per nm²", "note": "2p3/2 of Ti in TiCl4, bonded to 4 Cl, and to O and F of the surface; its own record has a doubt; its sort is unchecked against measurements. Its energy was slow to settle, probably as electrons drifted into a level that the hole pulls down, so every functional's value may include some or all of that transfer. Its values, but for PBEsol's, are from a second start, which stops sooner, with less transfer of electrons, and where a transfer is real the first may be the better.", "r²SCAN": 463.61, "HSE06": 463.76, "PBEsol": 463.16}, {"member": "amorphous HfO₂ with 6.7 OH per nm²", "note": "2p3/2 of Ti in TiCl4, bonded to 4 Cl, and to O of the surface; its sort is unchecked against measurements", "r²SCAN": 462.04, "HSE06": 462.09, "PBEsol": 461.64}], "agreement": {"margin": 0.1, "all methods": {"on_each_member's_sign": {"agree": 2, "disagree": 0}, "on_each_pair's_order": {"agree": 1, "disagree": 0}}, "HSE06 against r²SCAN": {"on_each_member's_sign": {"agree": 2, "disagree": 0}, "on_each_pair's_order": {"agree": 1, "disagree": 0}, "mean_difference": 0.1, "mean_absolute_difference_as_percent_of_the_mean_size": 0.0, "mean_absolute_difference_in_changes_between_members_as_percent_of_their_mean_size": 6.4}, "PBEsol against r²SCAN": {"on_each_member's_sign": {"agree": 2, "disagree": 0}, "on_each_pair's_order": {"agree": 1, "disagree": 0}, "mean_difference": -0.425, "mean_absolute_difference_as_percent_of_the_mean_size": 0.1, "mean_absolute_difference_in_changes_between_members_as_percent_of_their_mean_size": 3.2}}}, {"quantity": "shift from free TiCl4's Ti bonded to 4 Cl, in eV", "methods_and_checks": ["Plane-wave PAW DFT in VASP 6.6.1, as the difference of total energies with and without a core hole, corrected on a surface for the hole's periodic images. Each functional takes the same structure, which r²SCAN+rVV10 in our DFT code relaxed, mostly from a learned potential's proposal. Each element's binding energies are tied to one measured line, so the functionals' agreement on their size shows little, and it's their changes between members that test them. The runs have a frozen core, and on our test molecules r²SCAN's 2p shifts of Al, Si, P and S were on average 6 to 7% larger than all-electron PySCF's, by up to 0.6 eV, and some metals' were off by as large a share or more. A small shift whose initial- and final-state parts nearly cancel can be off by a larger one. A member with unlike atoms of an element gives the sort that its note names. Unless the quantity names an element, that atom can be of another element from one member to the next, as the one that binds comes first. Outside metals each face has its own zero, its vacuum level, so a change of binding energy between faces includes that of their potentials, and spectra wouldn't show it as it stands. Members can differ in their site and coverage, and their own records have the known errors."], "members": [{"member": "amorphous HfO₂ with 6.7 F per nm²", "note": "2p3/2 of Ti in TiCl4, bonded to 4 Cl, and to O and F of the surface; counted from free TiCl4's Ti bonded to 4 Cl; its own record has a doubt; its sort is unchecked against measurements. Its energy was slow to settle, probably as electrons drifted into a level that the hole pulls down, so every functional's value may include some or all of that transfer. Its values, but for PBEsol's, are from a second start, which stops sooner, with less transfer of electrons, and where a transfer is real the first may be the better.", "r²SCAN": -1.35, "HSE06": -1.2, "PBEsol": -1.39}, {"member": "amorphous HfO₂ with 6.7 OH per nm²", "note": "2p3/2 of Ti in TiCl4, bonded to 4 Cl, and to O of the surface; counted from free TiCl4's Ti bonded to 4 Cl; its sort is unchecked against measurements", "r²SCAN": -2.92, "HSE06": -2.87, "PBEsol": -2.91}], "agreement": {"margin": 0.1, "all methods": {"on_each_member's_sign": {"agree": 2, "disagree": 0}, "on_each_pair's_order": {"agree": 1, "disagree": 0}}, "HSE06 against r²SCAN": {"on_each_member's_sign": {"agree": 2, "disagree": 0}, "on_each_pair's_order": {"agree": 1, "disagree": 0}, "mean_difference": 0.1, "mean_absolute_difference_as_percent_of_the_mean_size": 4.7, "mean_absolute_difference_in_changes_between_members_as_percent_of_their_mean_size": 6.4}, "PBEsol against r²SCAN": {"on_each_member's_sign": {"agree": 2, "disagree": 0}, "on_each_pair's_order": {"agree": 1, "disagree": 0}, "mean_difference": -0.015, "mean_absolute_difference_as_percent_of_the_mean_size": 1.2, "mean_absolute_difference_in_changes_between_members_as_percent_of_their_mean_size": 3.2}}}, {"quantity": "Cl 2p3/2 binding energy from the clean face's vacuum level, in eV", "methods_and_checks": ["Plane-wave PAW DFT in VASP 6.6.1, as the difference of total energies with and without a core hole, corrected on a surface for the hole's periodic images. Each functional takes the same structure, which r²SCAN+rVV10 in our DFT code relaxed, mostly from a learned potential's proposal. Each element's binding energies are tied to one measured line, so the functionals' agreement on their size shows little, and it's their changes between members that test them. The runs have a frozen core, and on our test molecules r²SCAN's 2p shifts of Al, Si, P and S were on average 6 to 7% larger than all-electron PySCF's, by up to 0.6 eV, and some metals' were off by as large a share or more. A small shift whose initial- and final-state parts nearly cancel can be off by a larger one. A member with unlike atoms of an element gives the sort that its note names. Unless the quantity names an element, that atom can be of another element from one member to the next, as the one that binds comes first. Outside metals each face has its own zero, its vacuum level, so a change of binding energy between faces includes that of their potentials, and spectra wouldn't show it as it stands. Members can differ in their site and coverage, and their own records have the known errors."], "members": [{"member": "amorphous HfO₂ with 6.7 F per nm²", "note": "2p3/2 of Cl in TiCl4, bonded to Ti, and to 2 Hf of the surface; its own record has a doubt; its sort is unchecked against measurements", "r²SCAN": 204.66, "HSE06": 204.72, "PBEsol": 204.67}, {"member": "amorphous HfO₂ with 6.7 OH per nm²", "note": "2p3/2 of Cl in TiCl4, bonded to Ti, and to Hf of the surface; its sort is unchecked against measurements", "r²SCAN": 203.17, "HSE06": 203.23, "PBEsol": 203.16}], "agreement": {"margin": 0.1, "all methods": {"on_each_member's_sign": {"agree": 2, "disagree": 0}, "on_each_pair's_order": {"agree": 1, "disagree": 0}}, "HSE06 against r²SCAN": {"on_each_member's_sign": {"agree": 2, "disagree": 0}, "on_each_pair's_order": {"agree": 1, "disagree": 0}, "mean_difference": 0.06, "mean_absolute_difference_as_percent_of_the_mean_size": 0.0, "mean_absolute_difference_in_changes_between_members_as_percent_of_their_mean_size": 0.0}, "PBEsol against r²SCAN": {"on_each_member's_sign": {"agree": 2, "disagree": 0}, "on_each_pair's_order": {"agree": 1, "disagree": 0}, "mean_difference": 0.0, "mean_absolute_difference_as_percent_of_the_mean_size": 0.0, "mean_absolute_difference_in_changes_between_members_as_percent_of_their_mean_size": 1.3}}}, {"quantity": "shift from free TiCl4's Cl bonded to Ti, in eV", "methods_and_checks": ["Plane-wave PAW DFT in VASP 6.6.1, as the difference of total energies with and without a core hole, corrected on a surface for the hole's periodic images. Each functional takes the same structure, which r²SCAN+rVV10 in our DFT code relaxed, mostly from a learned potential's proposal. Each element's binding energies are tied to one measured line, so the functionals' agreement on their size shows little, and it's their changes between members that test them. The runs have a frozen core, and on our test molecules r²SCAN's 2p shifts of Al, Si, P and S were on average 6 to 7% larger than all-electron PySCF's, by up to 0.6 eV, and some metals' were off by as large a share or more. A small shift whose initial- and final-state parts nearly cancel can be off by a larger one. A member with unlike atoms of an element gives the sort that its note names. Unless the quantity names an element, that atom can be of another element from one member to the next, as the one that binds comes first. Outside metals each face has its own zero, its vacuum level, so a change of binding energy between faces includes that of their potentials, and spectra wouldn't show it as it stands. Members can differ in their site and coverage, and their own records have the known errors."], "members": [{"member": "amorphous HfO₂ with 6.7 F per nm²", "note": "2p3/2 of Cl in TiCl4, bonded to Ti, and to 2 Hf of the surface; counted from free TiCl4's Cl bonded to Ti; its own record has a doubt; its sort is unchecked against measurements", "r²SCAN": -1.37, "HSE06": -1.35, "PBEsol": -1.36}, {"member": "amorphous HfO₂ with 6.7 OH per nm²", "note": "2p3/2 of Cl in TiCl4, bonded to Ti, and to Hf of the surface; counted from free TiCl4's Cl bonded to Ti; its sort is unchecked against measurements", "r²SCAN": -2.85, "HSE06": -2.83, "PBEsol": -2.87}], "agreement": {"margin": 0.1, "all methods": {"on_each_member's_sign": {"agree": 2, "disagree": 0}, "on_each_pair's_order": {"agree": 1, "disagree": 0}}, "HSE06 against r²SCAN": {"on_each_member's_sign": {"agree": 2, "disagree": 0}, "on_each_pair's_order": {"agree": 1, "disagree": 0}, "mean_difference": 0.02, "mean_absolute_difference_as_percent_of_the_mean_size": 0.9, "mean_absolute_difference_in_changes_between_members_as_percent_of_their_mean_size": 0.0}, "PBEsol against r²SCAN": {"on_each_member's_sign": {"agree": 2, "disagree": 0}, "on_each_pair's_order": {"agree": 1, "disagree": 0}, "mean_difference": -0.005, "mean_absolute_difference_as_percent_of_the_mean_size": 0.7, "mean_absolute_difference_in_changes_between_members_as_percent_of_their_mean_size": 2.0}}}, {"quantity": "shift from the substrate's own line, of a surface atom that the species has changed, in eV", "methods_and_checks": ["Plane-wave PAW DFT in VASP 6.6.1, as the difference of total energies with and without a core hole, corrected on a surface for the hole's periodic images. Each functional takes the same structure, which r²SCAN+rVV10 in our DFT code relaxed, mostly from a learned potential's proposal. Each element's binding energies are tied to one measured line, so the functionals' agreement on their size shows little, and it's their changes between members that test them. The runs have a frozen core, and on our test molecules r²SCAN's 2p shifts of Al, Si, P and S were on average 6 to 7% larger than all-electron PySCF's, by up to 0.6 eV, and some metals' were off by as large a share or more. A small shift whose initial- and final-state parts nearly cancel can be off by a larger one. A member with unlike atoms of an element gives the sort that its note names. Unless the quantity names an element, that atom can be of another element from one member to the next, as the one that binds comes first. Outside metals each face has its own zero, its vacuum level, so a change of binding energy between faces includes that of their potentials, and spectra wouldn't show it as it stands. Members can differ in their site and coverage, and their own records have the known errors."], "members": [{"member": "amorphous HfO₂ with 6.7 F per nm²", "note": "4f7/2 of surface Hf bonded to 6 O, and to Cl of the species; its own record has a doubt; its sort is unchecked against measurements", "r²SCAN": 0.54, "HSE06": 0.56, "PBEsol": 0.49}, {"member": "amorphous HfO₂ with 6.7 OH per nm²", "note": "4f7/2 of surface Hf bonded to 6 O, and to Cl of the species; its sort is unchecked against measurements", "r²SCAN": 0.75, "HSE06": 0.8, "PBEsol": 0.68}], "agreement": {"margin": 0.1, "all methods": {"on_each_member's_sign": {"agree": 2, "disagree": 0}, "on_each_pair's_order": {"agree": 1, "disagree": 0}}, "HSE06 against r²SCAN": {"on_each_member's_sign": {"agree": 2, "disagree": 0}, "on_each_pair's_order": {"agree": 1, "disagree": 0}, "mean_difference": 0.035, "mean_absolute_difference_as_percent_of_the_mean_size": 5.4, "mean_absolute_difference_in_changes_between_members_as_percent_of_their_mean_size": 14.3}, "PBEsol against r²SCAN": {"on_each_member's_sign": {"agree": 2, "disagree": 0}, "on_each_pair's_order": {"agree": 1, "disagree": 0}, "mean_difference": -0.06, "mean_absolute_difference_as_percent_of_the_mean_size": 9.3, "mean_absolute_difference_in_changes_between_members_as_percent_of_their_mean_size": 9.5}}}]}